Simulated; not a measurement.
{"formula": "YNb(PO4)2(SO4)", "space_group": "Cc", "property": "band gap under pressure", "method": {"name": "r²SCAN, from cells of slightly less and more volume with the shape and atoms relaxed, at 0 K", "program": "dft", "known_error": "In our tests of r²SCAN on nine mostly stiff crystals without moments, the gap's dE/d ln V was on average 1.0 eV from the measured one and its dE/dP 7 meV per GPa, though a soft crystal's error per GPa can be many times that."}, "notes": ["The remaining notes are on the crystal's structure and ground state.", "The gap in r²SCAN is typically 20 to 30% too narrow, by our tests."], "caution": "Some of these results are doubtful; see the notes after them.", "structure": {"cell": {"a": 15.516, "b": 8.941, "c": 9.257, "beta": 124.94}, "sites": [["Y", "4a", -0.0037, 0.2493, -0.0095], ["Nb", "4a", 0.217, 0.2614, 0.6495], ["P", "4a", 0.1259, 0.4718, 0.8345], ["P", "4a", 0.4655, 0.3673, 0.8286], ["S", "4a", 0.2442, 0.0814, 0.3399], ["O", "4a", 0.0509, 0.4373, 0.1764], ["O", "4a", 0.0769, 0.3584, 0.8848], ["O", "4a", 0.0673, 0.2112, 0.4883], ["O", "4a", 0.1588, 0.1605, 0.1888], ["O", "4a", 0.2013, 0.4218, 0.4962], ["O", "4a", 0.2013, 0.3873, 0.798], ["O", "4a", 0.2312, 0.0834, 0.8046], ["O", "4a", 0.2432, 0.106, 0.498], ["O", "4a", 0.3437, 0.1262, 0.3714], ["O", "4a", 0.3686, 0.2798, 0.8005], ["O", "4a", 0.4606, 0.4735, 0.3739], ["O", "4a", 0.4617, 0.3515, 0.6648]], "relaxed_in": "r²SCAN", "starting_structure": "a calculated one from the Materials Project"}, "values": {"gap_slope_with_pressure_meV_per_GPa": null, "gap_slope_with_log_volume_eV": null, "least_direct_gap_slope_with_log_volume_eV": null, "hydrostatic_bulk_modulus_GPa": null}, "ground_state": {"method": "r²SCAN", "program": "dft", "energy_above_hull_meV_per_atom": 42, "band_gap_eV": 2.96, "magnetic_order": "none"}, "notes_on_the_results": {"notes": ["Under pressure the structure rearranges, with atoms moving by up to 0.31 Å, so the numbers that follow may be far off, and don't count as results. With 2% less and more volume (steps of 0.02 in ln V), and the shape and atoms relaxed, the pressure changes by +0.13 and −1.65 GPa, which is a bulk modulus of 44.3 GPa. Each 1% of volume changes a by −0.22%, b by −0.04% and c by 0.64%, and the angles too. The r²SCAN gap changes by +20 meV when squeezed and by −25 meV when stretched, so dE/d ln V is −1.14 eV and dE/dP is 25.6 meV per GPa. The gap stays direct, so the least direct gap has nearly the same slope.", "Its elastic constants didn't settle whether the structure is mechanically stable, and these results are for it with its symmetry kept."]}, "run_times": {"this_property": ["r²SCAN relaxation in a fixed cell, 9 runs (34 atoms, 72 k-points): from 41 s (5 steps) to 97 s (7 steps) on 16 vCPUs (AMD EPYC), summing to 11 min.", "r²SCAN single point with band energies, 3 runs (34 atoms): from 22 s to 28 s (both of those: 24 k-points, bands at 34 k-points) on 16 vCPUs (AMD EPYC), summing to 74 s.", "Together these used 3.3 vCPU-hours."]}}